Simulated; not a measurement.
{"formula": "Ag2SeO3", "space_group": "P2_1/c", "property": "band gap", "method": {"name": "HSE06, without phonons or spin–orbit coupling, but for the values that name the coupling", "program": "dft", "known_error": "In our tests on 80 compounds of Cu or Ag, HSE06 missed the measured gap by 0.35 eV on average, and was usually too narrow."}, "notes": ["HSE06's band edges were sought on its k-mesh, at points where the ground state's bands lie at or near their edges, and where its own levels pointed to a narrower gap. So a place that symmetry doesn't fix is usually taken from those bands, and is only rough.", "Coordinates of k are in the reciprocal axes of the conventional cell."], "values": {"band_gap_eV": 3.35, "gap_type": "indirect", "valence_top_at": "near k = (0.47, 0.28, 0.29)", "conduction_bottom_at": "Γ", "least_direct_gap_eV": 3.43, "least_direct_gap_at": "Γ", "band_gap_with_spin_orbit_eV": 3.32}, "measured": ["Measured: band gap 3.72 eV (powder, diffuse reflectance)."], "structure": {"cell": {"a": 4.823, "b": 10.358, "c": 6.982, "beta": 90.37}, "sites": [["Ag", "4e", 0.2227, 0.2493, 0.4034], ["Ag", "4e", 0.2303, 0.5846, 0.3729], ["Se", "4e", 0.2507, 0.5925, 0.8426], ["O", "4e", 0.1041, 0.1066, 0.6442], ["O", "4e", 0.273, 0.0344, 0.1869], ["O", "4e", 0.3118, 0.7188, 0.6885]], "relaxed_in": "r²SCAN", "starting_structure": "a measured one from the Crystallography Open Database"}, "ground_state": {"method": "r²SCAN", "program": "dft", "energy_above_hull_meV_per_atom": 0, "band_gap_eV": 2.22, "magnetic_order": "none"}, "notes_on_the_results": {"notes": ["The gap with spin–orbit coupling is HSE06's, less the 0.03 eV that the coupling takes from the gap in r²SCAN on this structure."]}, "run_times": {"this_property": ["HSE06 single point with band energies (24 atoms, 45 k-points, bands at 6 k-points): 76 s on 16 vCPUs (AMD EPYC).", "r²SCAN+SOC single point with band energies (24 atoms, 36 k-points, with a search for the band edges over many further k-points): 31 s on 16 vCPUs (AMD EPYC).", "Together these used 29 vCPU-minutes.", "Of these, the runs added for a study of the band edges with spin–orbit coupling (methods run: r²SCAN+SOC) used 8.3 vCPU-minutes.", "A calculation may also rest on runs that weren't added for it."]}}